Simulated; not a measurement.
{"formula": "Cu2GaRuO4", "space_group": "P-3m1", "property": "orbital make-up of the electronic states", "method": {"name": "r²SCAN, with Löwdin's projections of the states", "program": "our DFT code", "known_error": "In our tests on 61 crystals, our DFT code and VASP agreed within 0.05 eV on a centre and 1 point on a share nine times in ten, but another choice of orbitals often changes a share by 10 to 60% of itself, and typically moves a centre by 0.1 eV, or by 0.3 for an early metal's d and 0.7 for a metal's p."}, "notes": ["Our DFT code projects the states on free atoms' orbitals, made orthogonal by Löwdin's method, and our own script averages over energy, so counts and shares are approximate.", "A shell's centre is the mean energy of the middle 80% of its filled states, over all its element's atoms, and its marks are the means around their 10% and 90% points. Its count includes its share of the bonds, so a formally empty shell has one too.", "What a shell has below the lowest energy that is counted, as in the 2s bands of N, O and F, is left out, so its count can be short.", "Energies are from the valence-band top, and states are counted down to −12 eV, or −17 for Ga 4s. A shell may have gaps between its marks, so its centre is a mean and needn't be a level. Weight in a distant band can pull a mark far out, and the centre too.", "The shares of the highest filled and the lowest empty state are means over any states that are degenerate with them. Those within 0.3 eV can differ, since a flatter band nearby can outweigh that state.", "The rest of the states lies in shells that aren't named, such as most elements' outer s, or in no orbital, as between the atoms. Most metals' empty p shells aren't projected on, so their neighbours' counts and shares take in part of that weight.", "The remaining notes are on the crystal's structure and ground state.", "r²SCAN binds monovalent Cu in oxides too weakly against divalent Cu and the metal, by about 0.1 eV for each Cu atom in our test against measurement. So it makes Cu₂O unstable against CuO and Cu, though the real one is stable.", "r²SCAN can choose the wrong magnetic order, or give one to a crystal that really has none."], "caution": "The crystal's structure or ground state is in some doubt; see the notes after the results.", "values": {"filled_shells": {"Cu 3d": {"electrons_per_atom": 9.6, "centre_eV": -2.35, "lower_mark_eV": -4.2, "upper_mark_eV": -1.5}, "Ga 4s": {"electrons_per_atom": 0.5, "centre_eV": -8.34, "lower_mark_eV": -8.9, "upper_mark_eV": -4.9}, "Ga 4p": {"electrons_per_atom": 0.7, "centre_eV": -6.3, "lower_mark_eV": -8.0, "upper_mark_eV": -3.6}, "Ru 4d": {"electrons_per_atom": 6.3, "centre_eV": -2.88, "lower_mark_eV": -7.5, "upper_mark_eV": -0.4}, "O 2p": {"electrons_per_atom": 5.0, "centre_eV": -5.82, "lower_mark_eV": -8.1, "upper_mark_eV": -2.8}}, "shares_within_0.3_eV_of_the_valence_band_top_percent": {"Ru 4d": 85, "O 2p": 10, "Cu 3d": 3, "the rest": 2}, "shares_within_0.3_eV_of_the_conduction_band_bottom_percent": {"Ru 4d": 73, "O 2p": 17, "Cu 3d": 3, "the rest": 7}, "shares_of_the_highest_filled_state_percent": {"Ru 4d": 87, "O 2p": 10, "Cu 3d": 1, "the rest": 2}, "shares_of_the_lowest_empty_state_percent": {"Ru 4d": 71, "O 2p": 15, "Cu 3d": 4, "the rest": 10}, "other_spins_edge_below_the_valence_band_top_eV": 0.3, "other_spins_edge_above_the_conduction_band_bottom_eV": 0.71, "top_and_bottom_have_opposite_spins": false}, "structure": {"cell": {"a": 2.982, "c": 11.625}, "sites": [["Cu", "2d", "1/3", "2/3", 0.246], ["Ga", "1a", 0, 0, 0], ["Ru", "1b", 0, 0, 0.5], ["O", "2d", "1/3", "2/3", 0.0864], ["O", "2d", "1/3", "2/3", 0.4036]], "relaxed_in": "r²SCAN", "starting_structure": "a calculated one from the Open Quantum Materials Database"}, "ground_state": {"method": "r²SCAN", "program": "our DFT code", "energy_above_hull_meV_per_atom": 69, "magnetic_order": "ferromagnetic", "kind_of_order_is_decided_in_this_method": false}, "notes_on_the_results": {"notes": ["The remaining notes are on the crystal's structure and ground state.", "A distortion to a lower symmetry strains the crystal by up to 2.3% and shifts atoms by up to 0.07 Å, which is averaged out in the structure that is given.", "Without a U, the gap in r²SCAN of a compound with moments on an open d shell can be several times too narrow.", "The ground state leaves out spin–orbit coupling, which is strong on Ru, and can change or remove the moments, and with them the order and any gap."]}, "run_times": {"this_property": ["Our DFT code, r²SCAN single point with density of states (32 atoms, 120 k-points, 540-point k-mesh for the density of states, spin-polarised): 8.6 min on 16 vCPUs (Intel Xeon)."]}}